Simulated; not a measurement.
{"formula": "SrPdAg4", "space_group": "F-43m", "property": "relaxed structure and formation energy", "method": {"name": "r²SCAN", "program": "dft", "known_error": "On alloys and other crystals with few anions or none in our tests, it missed measured formation enthalpies by 0.05 eV per atom and volumes by 1.5% on average. Its competing phases and elements may have used any of our builds. Put on one zero, their energies agreed within 0.13 meV per atom in nine of ten, but about one magnetic run in fifty ended in another state."}, "notes": ["A learned potential took the relaxation's first steps, and DFT finished it. No distortion of lower symmetry was looked for, except any that an order of spins or orbitals brings, so the crystal may be unstable against one.", "The hull is built from a list of measured and predicted phases of these elements, in the same method. Most of those were relaxed by a learned potential and then loosely by DFT, which in a few left the potential's cell as it was.", "In our tests the cohesive energies of 22 transition metals missed by 0.4 eV per atom on average, and a compound carries its elements' errors in proportion.", "The states at the Fermi level are averaged over about 0.1 eV.", "The formation energy is relative to fcc Sr (ferromagnetic in r²SCAN, unlike the real metal; the moments lower that metal by about 8 meV per Sr atom), fcc Pd (ferromagnetic in r²SCAN, unlike the real metal; the moments lower that metal by about 10 meV per Pd atom) and fcc Ag."], "values": {"formation_energy_eV_per_atom": -0.174, "energy_above_hull_meV_per_atom": 101, "cohesive_energy_eV_per_atom": 3.07, "band_gap_eV": 0.0, "states_at_fermi_level_per_eV_per_atom": 0.24, "unenhanced_sommerfeld_coefficient_mJ_per_K2_per_mol_of_atoms": 0.57, "density_g_per_cm3": 8.62, "volume_Å3_per_atom": 20.09, "magnetic_order": "none", "dimensions_of_bonding": 3, "is_polar": false, "nearest_neighbours_Å": {"Ag–Ag": 2.76, "Pd–Ag": 3.25, "Sr–Ag": 3.25}, "neighbours": {"Sr": "12 Ag at 3.25 Å and 4 Pd at 3.40 Å", "Pd": "12 Ag at 3.25 Å and 4 Sr at 3.40 Å", "Ag": "6 Ag (3 at 2.76 and 3 at 2.79 Å), 3 Pd at 3.25 Å and 3 Sr at 3.25 Å [icosahedron]"}, "lowest_mixture_of_other_formulas": [{"formula": "SrAg5", "space_group": "P6/mmm", "share_of_atoms": 0.5, "formation_energy_eV_per_atom": -0.181, "structure_is_from": "the Materials Project"}, {"formula": "SrPd2Ag3", "space_group": "Amm2", "share_of_atoms": 0.5, "formation_energy_eV_per_atom": -0.342, "structure_is_from": "our own calculations"}], "energy_above_that_mixture_meV_per_atom": 88}, "structure": {"cell": {"a": 7.842}, "sites": [["Sr", "4a", 0, 0, 0], ["Pd", "4c", 0.25, 0.25, 0.25], ["Ag", "16e", 0.6243, 0.6243, 0.6243]], "relaxed_in": "r²SCAN", "before_relaxation": {"source": "a calculated one from the Alexandria database", "space_group": "F-43m", "cell": {"a": 7.93}, "sites": [["Sr", "4a", 0, 0, 0], ["Pd", "4c", 0.25, 0.25, 0.25], ["Ag", "16e", 0.6243, 0.6243, 0.6243]]}}, "notes_on_the_results": {"notes": ["The crystal lies 101 meV per atom above another structure of this formula, one built by analogy with a form of EuPdCu₄, in space group P-6m2. That structure has a formation energy of −0.274 eV per atom and 20.8 Å³ per atom, and is listed with 6 atoms in its primitive cell. On its own mesh of k-points, that structure's gap is zero in r²SCAN.", "No lower state came from starting with parallel or opposed spins.", "Its electrons could fill whole bands, but these overlap the next by at least 1.90 eV."]}, "run_times": {"relaxation_and_ground_state": ["The learned potential PET-MAD, first guess at the structure, which DFT may not use (6 atoms): 10 s on 4 vCPUs (AMD EPYC).", "r²SCAN single point, 9 runs: from 4 s (6 atoms, 4×4×4 k-mesh, spin-polarised) to 20 s (12 atoms, 216 k-points, spin-polarised, light settings) on 4 vCPUs, summing to 76 s.", "r²SCAN single point (12 atoms, 256 k-points, spin-polarised, light settings): 24 s on 16 vCPUs (Intel Xeon).", "r²SCAN relaxation (6 atoms, 7×7×7 k-mesh, 3 steps): 8 s on 4 vCPUs (AMD EPYC).", "r²SCAN single point with band energies (6 atoms, 7×7×7 k-mesh, bands at 72 k-points): 13 s on 4 vCPUs (AMD EPYC).", "Together these used 14 vCPU-minutes."]}}